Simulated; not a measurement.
{"formula": "Sr5Ti2N6", "space_group": "C2/c", "property": "point defect", "of": {"defect": "Nb on Ti's site"}, "method": {"name": "HSE06 supercell at one k-point, with the atoms held where r²SCAN left them after a search in PBEsol, and corrected for its size", "program": "VASP 6.6.1, with our DFT code for the band gap and the permittivities, and pydefect 0.10.1 for the correction"}, "notes": ["Charges from +1 to −1 were calculated, in a supercell of 78 atoms whose images lie 10.6 Å apart. There, at one mean-value k-point, away from Γ, VASP relaxed eleven defect structures with PBEsol, and then, with r²SCAN, the best at each charge that the defect held. A relaxation stops, often at its first step in the second functional, once it is predicted to gain under 4 meV more in the first or 8 meV in the second, and that gain is counted. One that runs out of steps may have up to 50 meV left. The size correction (after Kumagai and Oba) uses a static permittivity of 15.0 to 19.2 by axis.", "Only the nearest neighbours are listed, so longer bonds may be left out.", "The remaining notes are on the crystal's structure and ground state.", "The gap in r²SCAN is typically 20 to 30% too narrow, by our tests."], "caution": "Some of these results are doubtful; see the notes after them.", "values": {"host_band_gap_eV": 2.59, "stable_charges": [1, 0], "further_charges_may_be_stable": true, "transition_levels": [{"charges": "+1/0", "above_valence_band_eV": null, "below_conduction_band_eV": null}]}, "structure": {"cell": {"a": 10.581, "b": 6.826, "c": 13.593, "beta": 101.83}, "sites": [["Sr", "4e", 0, 0.1426, 0.25], ["Sr", "8f", 0.0402, 0.2371, 0.0012], ["Sr", "8f", 0.1559, 0.3812, 0.7213], ["Ti", "8f", 0.224, 0.3905, 0.4285], ["N", "8f", 0.0555, 0.4847, 0.3761], ["N", "8f", 0.1479, 0.0261, 0.6444], ["N", "8f", 0.2121, 0.1044, 0.4266]], "relaxed_in": "r²SCAN", "starting_structure": "a calculated one from the Materials Project"}, "ground_state": {"method": "r²SCAN", "program": "our DFT code", "energy_above_hull_meV_per_atom": 35, "magnetic_order": "none"}, "notes_on_the_results": {"notes": ["VASP then ran HSE06 on three of the defect's structures and on the perfect cell, with the atoms held. Those are the states that were stable in r²SCAN or might become so, with any other spin that lay lowest in PBEsol but that neither of the two could hold, and the hybrid hasn't tested any other charge. The valence-band top is the perfect cell's highest level, moved by r²SCAN's step from its k-point to the true top, and the gap of 2.6 eV is HSE06's by our DFT code.", "As the Fermi level rises through the gap, the defect's charge goes from +1 to 0. (+1/0) isn't settled: at a charge of 0, the study in r²SCAN, with self-interaction taken out, traps its electron, and the hybrid binds it less than that study does, and by under 0.6 eV if at all, on a structure from that study. It isn't known whether the defect can turn negative.", "Counting from the valence-band top, the study from r²SCAN's energies, in the same gap, has (+1/0) at 1.87 eV. That study's energy at a charge of 0 isn't plain r²SCAN's, whose self-interaction tends to spread a carrier. The trapped electron's energy is taken from its orbital, as calculated in the same structure without that carrier.", "At a charge of +1, it has 4 N at 1.94 to 1.98 Å, where Ti had 4 N at 1.89 to 1.96 Å.", "With self-interaction taken out, the study in r²SCAN traps an electron 0.72 eV from the conduction-band bottom, at a charge of 0. Methods can differ by half an eV or more on such a carrier, even on one structure.", "Where Nb has a partly filled d or f shell, its levels are less sure, since its structures and spins come from semilocal functionals, and a hybrid too can misplace such a shell. At a charge of −1 the extra electrons spread widely from each of the search's usual starting structures that settled in PBEsol, whose conduction band lies too low. So four distorted starting structures were relaxed again at a k-point where that band lies 0.16 eV higher. None gave a settled structure with those electrons localised in the gap. A DX centre isn't ruled out.", "These further numbers aren't settled. A state at a charge of 0 isn't counted, since a carrier is bound less than in r²SCAN with its self-interaction taken out. If it is counted, then by HSE06's own states, at +1 and 0, (+1/0) lies 0.36 eV below the conduction-band bottom.", "No starting structure put a second electron into the first one's distortion, so a state with two may lie lower than any here, which would deepen its level or add one.", "HSE06 often makes so wide a gap too narrow, by a few tenths of an eV or, in the widest, by over 2 eV, so levels may lie further from one edge or both than is given, and one just inside the true gap may be missed.", "The remaining notes are on the crystal's structure and ground state.", "The crystal lies 35 meV per atom above another structure of this formula, one built by analogy with a form of Ba₅Ti₂N₆, in space group P-1."], "on_the_method": {"known_error": "Twenty donors' levels were 0.13 eV from measured ones on average, but the eight deeper than 0.1 eV were 0.3 off and the worst 1.2."}}, "run_times": {"this_property": ["Our DFT code, r²SCAN single point (26 atoms, 24 k-points): 22 s on 4 vCPUs (Intel Xeon).", "Our DFT code, HSE06 single point with band energies (26 atoms, 30 k-points, bands at 1 k-point): 3.3 min on 32 vCPUs (Intel Xeon).", "Our DFT code, r²SCAN single point with band energies (26 atoms, 42 k-points, bands at 4 k-points): 16 s on 16 vCPUs (Intel Xeon).", "Our DFT code, r²SCAN DFPT Γ-point phonons, permittivity and Born charges with their ground state (26 atoms, 32 k-points, further k-points of its own for the field's response): 3.8 min on 16 vCPUs (Intel Xeon).", "pydefect, finite-size charge corrections, 18 runs: 2 to 4 s each on 4 vCPUs, summing to 46 s.", "Its runs, timed or not, include those on the perfect crystal, and the semilocal search for the defect's structures."]}}